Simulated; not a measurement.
{"formula": "FeGeOSe", "space_group": "Pca2_1", "property": "altermagnetism and spin splitting", "method": {"name": "r²SCAN", "program": "dft", "known_error": "Its classing of a given order agreed with a second analysis for all 137 antiferromagnets in our tests, so it is as sure as the calculated order and structure."}, "notes": ["In the calculated order, spins are opposed in half of the Fe–Fe pairs at 3.70 Å and in half at 3.76 Å. The real crystal's pattern can be another.", "The remaining notes are on the crystal's structure and ground state.", "r²SCAN can choose the wrong magnetic order, or give one to a crystal that really has none."], "caution": "The crystal's structure or ground state is in some doubt; see the notes after the results.", "values": {"is_altermagnet": false, "largest_spin_moment_within_a_sphere_μB": 3.08, "best_other_order_less_best_altermagnet_meV_per_magnetic_atom": -34}, "structure": {"cell": {"a": 8.091, "b": 7.036, "c": 5.373}, "sites": [["Fe", "4a", 0.0876, 0.1496, 0], ["Ge", "4a", 0.1088, 0.6089, 0.1415], ["O", "4a", 0.0233, 0.4112, 0.9421], ["Se", "4a", 0.0978, 0.1329, 0.4741]], "relaxed_in": "r²SCAN", "starting_structure": "a calculated one from the Open Quantum Materials Database"}, "ground_state": {"method": "r²SCAN", "program": "dft", "energy_above_hull_meV_per_atom": 215, "magnetic_order": "antiferromagnetic"}, "notes_on_the_results": {"notes": ["It isn't an altermagnet, since a translation takes one spin's atoms to the other's, which makes the two spins' bands the same at every k-point. Of the orders that were searched, the best altermagnet lies 34 meV per Fe higher. That compares the best order of each sort on the structure and k-points of the search's rougher runs, and so leaves out what each gains by relaxing.", "The remaining notes are on the crystal's structure and ground state.", "In its magnetic order, a distortion shifts atoms by up to 0.02 Å, which is averaged out in the structure that is given.", "Without a U, the gap in r²SCAN of a compound with moments on an open d shell can be several times too narrow."]}}